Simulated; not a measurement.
{"formula": "Na2PaSb2Se6", "space_group": "C2/m", "property": "orbital make-up of the electronic states", "method": {"name": "r²SCAN+rVV10, with Löwdin's projections of the states", "program": "our DFT code", "known_error": "In our tests on 61 crystals, our DFT code and VASP agreed within 0.05 eV on a centre and 1 point on a share nine times in ten, but another choice of orbitals often changes a share by 10 to 60% of itself, and typically moves a centre by 0.1 eV, or by 0.3 for an early metal's d and 0.7 for a metal's p."}, "notes": ["Our DFT code projects the states on free atoms' orbitals, made orthogonal by Löwdin's method, and our own script averages over energy, so counts and shares are approximate.", "A shell's centre is the mean energy of the middle 80% of its filled states, over all its element's atoms, and its marks are the means around their 10% and 90% points. Its count includes its share of the bonds, so a formally empty shell has one too.", "Energies are from the valence-band top, and states are counted down to −12 eV, or −17 for Pa 6d, Sb 5s, Sb 5p and Se 4p. A shell may have gaps between its marks, so its centre is a mean and needn't be a level. Weight in a distant band can pull a mark far out, and the centre too.", "In reality the 5f states of Pa are much changed by spin–orbit coupling and by correlation, which are left out, so their figures are only a rough guide.", "The shares of the highest filled and the lowest empty state are means over any states that are degenerate with them. Those within 0.3 eV can differ, since a flatter band nearby can outweigh that state.", "The rest of the states lies in shells that aren't named, such as most elements' outer s, or in no orbital, as between the atoms. Most metals' empty p shells aren't projected on, so their neighbours' counts and shares take in part of that weight.", "The d shell of Pa is wide enough to take in part of the neighbours' states, so its weight in the filled states can be too high.", "These states are calculated without spin–orbit coupling, which would split Sb 5p and Se 4p.", "The remaining notes are on the crystal's structure and ground state.", "Few compounds of Pa have been made, so a missing competing phase is likelier than usual.", "A partly filled 5f shell has several states in r²SCAN, and a calculation can end in one that is up to 0.1 eV per atom above the lowest, with another gap and another ranking of the magnetic orders.", "r²SCAN puts the filled 5f levels of protactinium too high and the empty ones too low, so the real gap may be much wider than r²SCAN's.", "With spin–orbit coupling a gap in r²SCAN+rVV10 is usually too narrow, so it needn't be nearer the real one than the gap without.", "r²SCAN+rVV10 can choose the wrong magnetic order, or give one to a crystal that really has none."], "caution": "The crystal's structure or ground state is in some doubt; see the notes after the results.", "values": {"filled_shells": {"Pa 6d": {"electrons_per_atom": 2.4, "centre_eV": null, "lower_mark_eV": null, "upper_mark_eV": -1.8}, "Pa 5f": {"electrons_per_atom": 1.8, "centre_eV": -0.98, "lower_mark_eV": -3.1, "upper_mark_eV": 0.0}, "Sb 5s": {"electrons_per_atom": 1.9, "centre_eV": -8.94, "lower_mark_eV": -13.2, "upper_mark_eV": -1.6}, "Sb 5p": {"electrons_per_atom": 2.3, "centre_eV": null, "lower_mark_eV": null, "upper_mark_eV": -3.6}, "Se 4p": {"electrons_per_atom": 4.6, "centre_eV": -3.25, "lower_mark_eV": -5.3, "upper_mark_eV": -1.9}}, "shares_within_0.3_eV_of_the_valence_band_top_percent": {"Pa 5f": 98, "Se 4p": 1}, "shares_within_0.3_eV_of_the_conduction_band_bottom_percent": {"Sb 5p": 37, "Pa 5f": 34, "Se 4p": 16, "Pa 6d": 3, "the rest": 10}, "shares_of_the_highest_filled_state_percent": {"Pa 5f": 99, "Se 4p": 1}, "shares_of_the_lowest_empty_state_percent": {"Pa 5f": 49, "Sb 5p": 27, "Se 4p": 16, "the rest": 8}, "other_spins_edge_below_the_valence_band_top_eV": 1.0, "other_spins_edge_above_the_conduction_band_bottom_eV": 0.01, "top_and_bottom_have_opposite_spins": false}, "structure": {"cell": {"a": 7.174, "b": 12.437, "c": 7.304, "beta": 109.89}, "sites": [["Na", "4g", 0, 0.1682, 0], ["Pa", "2c", 0, 0, 0.5], ["Sb", "4h", 0, 0.3307, 0.5], ["Se", "4i", 0.2482, 0, 0.2668], ["Se", "8j", 0.2452, 0.168, 0.7323]], "relaxed_in": "r²SCAN+rVV10", "starting_structure": "a calculated one from the Alexandria database"}, "ground_state": {"method": "r²SCAN+rVV10", "program": "our DFT code", "energy_above_hull_meV_per_atom": 45, "magnetic_order": "ferromagnetic", "kind_of_order_is_decided_in_this_method": false}, "notes_on_the_results": {"notes": ["Part of Pa 6d lies far down, among the s bands, which pull its lower mark down to −13.7 eV, and can pull its centre too, which comes out at −5.06 eV, so neither is given as a value.", "Part of Sb 5p lies far down, among the s bands, which pull its lower mark down to −11.4 eV, and can pull its centre too, which comes out at −5.19 eV, so neither is given as a value.", "The remaining notes are on the crystal's structure and ground state.", "The ground state's moments on protactinium are the spins alone, without the orbital moments that spin–orbit coupling brings. The real moments on protactinium, and their order, may be quite different, or they may vanish.", "The magnetic order is undecided, since the lowest states are too close to rank with confidence.", "The magnetic order is in doubt, since the runs that ranked the orders may have filled the orbitals differently."]}, "run_times": {"this_property": ["Our DFT code, r²SCAN+rVV10 single point with density of states (11 atoms, 5×5×5 k-mesh, 800-point k-mesh for the density of states, spin-polarised): 5.3 min on 16 vCPUs (Intel Xeon)."]}}